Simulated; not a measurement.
{"formula": "MnAu6Zn12", "space_group": "R-3", "property": "magnetic ground state among collinear orders", "method": {"name": "r²SCAN", "program": "dft", "known_error": "On metals of V to Ni other than oxides and halides in our tests, it told rightly whether a magnet has a net moment or is an antiferromagnet in 82 of 96, made strong magnets' net moments 14% too large on average, and gave moments to 13 of 22 that have no magnetic order. Its competing phases and elements may have used any of our builds. Put on one zero, their energies agreed within 0.13 meV per atom in nine of ten, but about one magnetic run in fifty ended in another state."}, "notes": ["The moments are spins alone, and a site's is that within a sphere whose radius is about 0.4 of its atom's shortest bond.", "The values with spin–orbit coupling rest on a further run, with no atom moved and the spins started along c. All the others leave it out.", "The polarisation is averaged over about 0.1 eV.", "Moments that are too large can reverse the polarisation's sign, as they do in iron.", "In our tests r²SCAN made most magnetic metals' net moments too large, a few by over half. A weak moment can be several times too large, and even a large one may not be real."], "caution": "Some of these results are doubtful; see the notes after them.", "structure": {"cell": {"a": 9.417, "c": 11.589}, "sites": [["Mn", "3a", 0, 0, 0], ["Au", "18f", 0.0168, 0.4233, 0.7151], ["Zn", "18f", 0.0479, 0.1819, 0.8104], ["Zn", "18f", 0.0544, 0.849, 0.4105]], "relaxed_in": "r²SCAN", "starting_structure": "a calculated one from the Alexandria database"}, "values": {"magnetic_order": "ferromagnetic", "kind_of_order_is_decided_in_this_method": true, "net_moment_μB_per_formula_unit": 3.9, "magnetisation_T": 0.15, "site_moments_μB": {"Mn": 3.87}, "spin_polarisation_at_fermi_level_percent": 2, "with_spin_orbit": {"sizes_of_spin_moments_μB": {"Mn": 3.92}, "net_spin_moment_μB_per_formula_unit": 4.2}, "without_it_on_the_same_k_points": {"sizes_of_spin_moments_μB": {"Mn": 3.92}, "net_spin_moment_μB_per_formula_unit": 4.22}, "list_of_orders": [{"order": "parallel spins", "energy_meV_per_magnetic_atom": 0}, {"order": "spins opposed in 2/3 of the Mn–Mn pairs at 6.67 Å", "energy_meV_per_magnetic_atom": 19.7}, {"order": "spins opposed in 1/6 of the Mn–Mn pairs at 6.67 Å", "energy_meV_per_magnetic_atom": 21}, {"order": "spins opposed in 1/3 of the Mn–Mn pairs at 6.67 Å", "energy_meV_per_magnetic_atom": 29}, {"order": "spins opposed in all of the Mn–Mn pairs at 6.67 Å", "energy_meV_per_magnetic_atom": 55}]}, "ground_state": {"method": "r²SCAN", "program": "dft", "energy_above_hull_meV_per_atom": 29}, "notes_on_the_results": {"notes": ["By their coarse meshes of k-points, the list's energies can be several meV off.", "This is the lowest state found from five collinear starts. The list's distances and energies, per Mn, are from rougher runs with fewer k-points, on the structure relaxed from parallel spins. With the full k-points, and relaxed only where that promised a gain, the best other state lies 10.8 meV per Mn higher."]}}